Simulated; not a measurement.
{"material": "AlN with Lu on 16.7% of the cation sites, as a (0001) film at +3% biaxial strain", "series": ["AlN with 8 X on cation sites, in a cell of 48 formula units, as a film at +3% strain: the element X changes", "AlN with n Lu on cation sites, in a cell of 48 formula units, as a film at +3% strain: the number n changes", "AlN with 8 Lu on cation sites, in a cell of 48 formula units, as a film: the strain changes"], "method": "Plane-wave PAW DFT in our DFT code, with static nuclei, in a neutral periodic cell of 48 formula units, Al40Lu8N48. Structures were searched with the learned potential PET-MAD, which also proposed the steps, and relaxed on r²SCAN+rVV10's forces at the k-point (¼, ¼, ¼). Values in r²SCAN, PBEsol and LDA are each relaxed again in that functional, on its own lattice, and HSE06's are single points on the r²SCAN+rVV10 structures. Energies, gaps and charges are taken on four k-points that include Γ, after a search for lower electronic states, which also tries spin in the main method, and in the others if the gap is narrow. A gap is between the last filled and the first empty level there, a defect's included. The smooth cutoff is centred at 570 eV, or 510 eV in HSE06. The film is a bulk cell with no surfaces, whose plane is held at this strain from the same composition's stress-free wurtzite phase (positive is tensile). Its height is free. The cations are in one fixed quasi-random arrangement. Coordinations are Hoppe's effective ones, with their weighted bond lengths. The layered structure is the wurtzite's own cell, relaxed with each column's mean buckling held at zero, so it needn't be a minimum. Two cells' levels are lined up by the mean electrostatic potential at their N atoms. There is no vibrational, surface or interface energy.", "known_errors": ["The checks against measurements give mean differences, for r²SCAN+rVV10 unless another method is named. Our marks were set beforehand. A value's is in brackets, and changes between compositions or stresses have to be within 50% of their size, with 80% going the right way.", "The lattice constant a, against AlScN and GaScN films: 0.8% off on 13 values (mark 1%); the changes are 31% off; 9 of 9 go the right way. This met our marks.", "The ratio c/a, against AlScN, AlBN, GaScN and ZnMgO films: 0.9% off on 20 values (mark 1.5%); the changes are 33% off; 12 of 12 go the right way. This met our marks.", "The HSE06 gap, against AlScN, AlBN, AlYN and ZnMgO films: 12% off on 13 values (mark 10%); the changes are 39% off; 7 of 8 go the right way. This missed our marks.", "The dopant's share past which rock salt is lower than wurtzite, against where it first appears in films: 33% off on 4 values (mark 25%). This missed our marks. It's 49% against 35 to 40% in AlScN, 37% against 58% in ZnMgO, and 19% against 30% in AlCrN.", "Other dopants weren't checked, nor the effects of vacancies or strain.", "VASP's r²SCAN+rVV10 differs by 1% on 7 energies (of 339 meV per formula unit on average).", "In undoped crystals, on 33 energies (of 350 meV per formula unit on average), the differences from the RPA are 3% for r²SCAN+rVV10, 5% for r²SCAN, 9% for PBEsol, 6% for LDA and 4% for HSE06.", "A doped cell's stress-free phases are searched twice, the second time harder. So a lower form may remain.", "Another quasi-random arrangement of the dopants changed 36 energies between phases by 5% on average, and 27 meV per formula unit at most."], "energy_over_the_wurtzite_phase_meV_per_formula_unit": {"layered hexagonal (held flat)": {"r²SCAN+rVV10": 192.1, "r²SCAN": 200.6, "PBEsol": 156.6, "LDA": 154.5, "HSE06": 201.7, "methods_agree_on_the_sign": "yes"}}, "lowest_of_these": {"r²SCAN+rVV10": "wurtzite", "r²SCAN": "wurtzite", "PBEsol": "wurtzite", "LDA": "wurtzite", "HSE06": "wurtzite"}, "changes": {"from": "AlN with Lu on 16.7% of the cation sites, as a (0001) film at 0% biaxial strain", "the layered hexagonal (held flat) phase's energy over the wurtzite phase's, in meV per formula unit": {"r²SCAN+rVV10": -189.3, "r²SCAN": -186.1, "PBEsol": -183.6, "LDA": -191.3, "HSE06": -185.7, "methods_agree_on_the_sign": "yes"}, "the wurtzite phase's gap, in eV": {"r²SCAN+rVV10": -0.52, "r²SCAN": -0.51, "PBEsol": -0.53, "LDA": -0.54, "HSE06": -0.55, "methods_agree_on_the_sign": "yes"}, "the wurtzite phase's last filled and first empty levels, in eV": {"HSE06": [0.35, -0.2]}}, "phases": {"wurtzite": {"search": "PET-MAD relaxed 17 starts, of which 17 kept this phase, and r²SCAN+rVV10 refined 1.", "r²SCAN+rVV10": {"a_A": 3.303, "c_A": 4.912, "c_over_a": 1.487, "mean_u": 0.3988, "least_and_most_buckling_of_a_column_A": [0.17, 0.58], "volume_per_cation_site_A3": 23.21, "by_element": {"Al": {"coordination": 4.0, "bond_A": 1.928, "bader_charge_e": 2.49}, "Lu": {"coordination": 4.2, "bond_A": 2.188, "bader_charge_e": 1.96}, "N": {"coordination": 3.8, "bond_A": 1.948, "bader_charge_e": -2.4}}, "mean_stress_in_the_plane_GPa": 10.0}, "r²SCAN": {"a_A": 3.308, "c_A": 4.925}, "PBEsol": {"a_A": 3.311, "c_A": 4.901}, "LDA": {"a_A": 3.284, "c_A": 4.855}, "gap_eV": {"r²SCAN+rVV10": 3.63, "r²SCAN": 3.66, "PBEsol": 2.98, "LDA": 3.21, "HSE06": 4.37}}, "layered hexagonal (held flat)": {"r²SCAN+rVV10": {"a_A": 3.303, "c_A": 4.41, "c_over_a": 1.335, "mean_u": 0.5, "least_and_most_buckling_of_a_column_A": [0.0, 0.0], "volume_per_cation_site_A3": 20.84, "by_element": {"Al": {"coordination": 4.0, "bond_A": 1.911, "bader_charge_e": 2.52}, "Lu": {"coordination": 4.7, "bond_A": 2.146, "bader_charge_e": 1.91}, "N": {"coordination": 3.9, "bond_A": 1.934, "bader_charge_e": -2.42}}, "mean_stress_in_the_plane_GPa": -10.9}, "r²SCAN": {"a_A": 3.308, "c_A": 4.423}, "PBEsol": {"a_A": 3.311, "c_A": 4.402}, "LDA": {"a_A": 3.284, "c_A": 4.356}, "gap_eV": {"r²SCAN+rVV10": 2.62, "r²SCAN": 2.67, "PBEsol": 2.15, "LDA": 2.08, "HSE06": 3.42}, "last_filled_and_first_empty_levels'_shifts_from_the_wurtzite_phase_eV": {"HSE06": [1.1, 0.15]}}}, "r²SCAN+rVV10_structure_of_the_wurtzite_phase": {"cell_A": [[9.91, 0.0, 0.0], [0.0, 11.443, 0.0], [0.0, 0.0, 9.825]], "fractional_positions": {"Al": "0.0026 0.0009 0.0014; 0.1628 0.2469 0.9996; 0.9978 0.1619 0.2512; 0.1595 0.4083 0.2483; 0.9934 0.0006 0.5028; 0.1573 0.2502 0.5017; 0.9979 0.1663 0.7508; 0.1607 0.4102 0.7543; 0.0089 0.5048 0.9974; 0.1575 0.7558 0.0020; 0.0040 0.6735 0.2527; 0.1545 0.9217 0.2491; 0.9945 0.4984 0.5072; 0.1536 0.7577 0.5041; 0.9960 0.6684 0.7508; 0.1588 0.9223 0.7551; 0.3280 0.9995 0.0053; 0.4998 0.2505 0.0054; 0.3291 0.1738 0.2470; 0.5058 0.4021 0.2538; 0.5049 0.2427 0.4976; 0.3299 0.1599 0.7545; 0.3308 0.4894 0.0119; 0.4970 0.7548 0.9980; 0.5072 0.9245 0.2545; 0.5115 0.7550 0.5089; 0.4975 0.9193 0.7501; 0.8343 0.2487 0.9969; 0.6706 0.1600 0.2556; 0.6751 0.9979 0.5062; 0.8341 0.2501 0.5057; 0.6683 0.1665 0.7468; 0.8400 0.4190 0.7566; 0.6625 0.4978 0.9972; 0.8463 0.7517 0.0001; 0.8391 0.9199 0.2552; 0.6783 0.5010 0.5098; 0.8351 0.7498 0.5058; 0.6772 0.6727 0.7560; 0.8427 0.9143 0.7489", "Lu": "0.3301 0.0021 0.4846; 0.5029 0.4073 0.7393; 0.3281 0.6728 0.2355; 0.3274 0.4934 0.4775; 0.3278 0.6705 0.7434; 0.6693 0.0005 0.9861; 0.8402 0.4135 0.2385; 0.6696 0.6712 0.2390", "N": "0.9976 0.0040 0.1950; 0.1586 0.2462 0.1927; 0.9957 0.1638 0.4475; 0.1360 0.4054 0.4396; 0.9984 0.0048 0.6962; 0.1632 0.2457 0.6984; 0.9985 0.1652 0.9441; 0.1664 0.4118 0.9495; 0.0232 0.5154 0.1884; 0.1483 0.7665 0.1921; 0.9978 0.6637 0.4489; 0.1417 0.9130 0.4404; 0.0018 0.5004 0.7030; 0.1428 0.7643 0.6968; 0.0030 0.6660 0.9429; 0.1652 0.9202 0.9502; 0.3306 0.0044 0.2090; 0.5038 0.2404 0.1995; 0.3289 0.1909 0.4388; 0.5259 0.4058 0.4555; 0.3268 0.9969 0.7059; 0.4971 0.2222 0.6886; 0.3321 0.1661 0.9515; 0.4945 0.4144 0.9592; 0.3339 0.4746 0.2143; 0.4998 0.7746 0.1867; 0.3323 0.6891 0.4684; 0.5219 0.9126 0.4482; 0.3143 0.4883 0.6954; 0.5209 0.7591 0.7018; 0.3287 0.6612 0.9760; 0.4793 0.9120 0.9413; 0.6718 0.9997 0.2075; 0.8331 0.2294 0.1902; 0.6722 0.1622 0.4511; 0.8343 0.4156 0.4608; 0.6728 0.9991 0.7083; 0.8338 0.2523 0.7001; 0.6652 0.1872 0.9381; 0.8389 0.4185 0.9568; 0.6499 0.4894 0.1875; 0.8537 0.7620 0.1926; 0.6705 0.6649 0.4608; 0.8346 0.9148 0.4518; 0.6870 0.5107 0.7053; 0.8369 0.7518 0.6990; 0.6700 0.6697 0.9562; 0.8558 0.9083 0.9399"}}, "run_times": ["one phase's search with PET-MAD, and its r²SCAN+rVV10 relaxations in our DFT code (96 atoms): 242 s on 4 vCPUs (AMD EPYC).", "one phase's search with PET-MAD, and its r²SCAN+rVV10 relaxations in our DFT code (96 atoms): 133 s on 8 vCPUs (AMD EPYC).", "one phase's r²SCAN+rVV10 relaxations in our DFT code as a clamped film, with starts and steps from PET-MAD (96 atoms): 141 s on 8 vCPUs (AMD EPYC 9755).", "one route's r²SCAN+rVV10 relaxations and elastic bands in our DFT code, with starts and steps from PET-MAD (96 atoms): 585 s on 8 vCPUs (AMD EPYC).", "r²SCAN+rVV10 single points in our DFT code, with a search for lower electronic states and Bader charges (96 atoms): 321 s on 8 vCPUs (Intel Xeon).", "the phases, bands and saddle relaxed again in r²SCAN, in our DFT code, with steps from PET-MAD (96 atoms): 461 s on 8 vCPUs (Intel Xeon).", "r²SCAN single points in our DFT code, with a search for lower electronic states (96 atoms): 123 s on 8 vCPUs (Intel Xeon).", "the phases, bands and saddle relaxed again in PBEsol, in our DFT code, with steps from PET-MAD (96 atoms): 421 s on 8 vCPUs (Intel Xeon).", "PBEsol single points in our DFT code, with a search for lower electronic states (96 atoms): 53 s on 8 vCPUs (Intel Xeon).", "the phases, bands and saddle relaxed again in LDA, in our DFT code, with steps from PET-MAD (96 atoms): 469 s on 8 vCPUs (Intel Xeon).", "LDA single points in our DFT code, with a search for lower electronic states (96 atoms): 59 s on 8 vCPUs (Intel Xeon).", "HSE06 single points in our DFT code, with a search for lower electronic states (96 atoms): 26 s on one H100."]}